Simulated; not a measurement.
{"formula": "AgInO(SeO4)", "space_group": "C2/c", "property": "refractive index and optical absorption", "method": {"name": "r²SCAN by independent particles, moved to HSE06's gap, without excitons, local fields, phonons or spin–orbit coupling", "program": "dft", "known_error": "In our tests on 54 crystals with direct gaps over 1.2 eV, it missed the refractive index measured below the gap by 3% on average, while Abbe numbers were about a quarter too high, and absorption near the edge was often only half the measured."}, "notes": ["The onsets share the error of HSE06's gap. In our tests on 80 compounds of Cu or Ag, HSE06 missed the measured gap by 0.35 eV on average, and was usually too narrow.", "The remaining notes are on the crystal's structure and ground state.", "r²SCAN puts Cu's and Ag's filled d levels too high, so such a compound's gap is typically 0.8 to 1.5 eV too narrow, and can close."], "values": {"refractive_index_at_long_wavelengths": 1.9, "electronic_permittivity": 3.59, "refractive_index_at_589_nm": 1.95, "refractive_index_at_589_nm_by_polarisation": {"nearly perpendicular to the bc plane": 1.92, "at 5° from c": 1.95, "along b": 1.96}, "birefringence_at_long_wavelengths": 0.039, "birefringence_at_589_nm": 0.043, "abbe_number": null, "onset_of_direct_absorption_at_1_per_μm_eV": 2.9, "onset_above_band_gap_eV": 0.61, "onset_of_direct_absorption_at_10_per_μm_eV": 4.72, "direct_absorption_at_589_nm_per_μm": 0, "efficiency_of_an_ideal_solar_cell_0.5_μm_thick_by_direct_absorption_percent": 6.4}, "structure": {"cell": {"a": 7.292, "b": 9.23, "c": 7.339, "beta": 114.29}, "sites": [["Ag", "4e", 0, 0.3261, 0.25], ["In", "4a", 0, 0, 0], ["Se", "4e", 0, 0.6719, 0.25], ["O", "4e", 0, 0.0844, 0.25], ["O", "8f", 0.1031, 0.2256, 0.6331], ["O", "8f", 0.1683, 0.436, 0.9147]], "relaxed_in": "r²SCAN", "starting_structure": "a calculated one from the Alexandria database"}, "ground_state": {"method": "r²SCAN", "program": "dft", "energy_above_hull_meV_per_atom": 47, "magnetic_order": "none"}, "notes_on_the_results": {"notes": ["Every transition is moved up by 1.20 eV, which makes the least direct gap 2.47 eV, as in HSE06. The band gap in HSE06 is 2.30 eV, and without phonons nothing is absorbed between the two.", "The transition across r²SCAN's least direct gap, at Γ, is weak: its Kane energy 2|p|²/m is 0.13 eV, as a mean over polarisations. That is summed over the 2 transitions within about 0.03 eV of the lowest. The first transition at that point whose mean Kane energy is 1 eV or more lies 2.59 eV higher.", "Direct absorption that is under 1 per μm, but can still matter in a thick piece, begins at the least direct gap of 2.47 eV.", "Some polarisation reaches 1 per μm at 2.58 eV, and at 3.36 eV all of them do, a spread of 0.78 eV. The first polarisation lies along b and the last along c, 90° apart.", "Up to 9 eV, the mean ε₂, smoothed, has a peak of 2.4 at 6.8 eV.", "The mean index rises by 0.0546 from 656 to 486 nm, for an Abbe number of 17.3, which doesn't count, since the crystal absorbs at or near those wavelengths.", "Sunlight (AM1.5G) offers 9.0 mA/cm² above the band gap of 2.30 eV, of which a film 500 nm thick on a mirror, with no reflection at its front, absorbs 3.5 by direct transitions. With only the radiative loss of a perfect absorber with that gap, a film's efficiency would be 6.4%."]}, "run_times": {"this_property": ["HSE06 single point with band energies (16 atoms, 84 k-points, bands at 4 k-points): 39 s on 16 vCPUs (AMD EPYC).", "r²SCAN single point with independent-particle optics, 2 runs (16 atoms, 84 k-points): 25 s (1 k-point for the optics, 21 empty bands) and 5.3 min (49 empty bands) on 4 vCPUs (AMD EPYC).", "Together these used 33 vCPU-minutes."]}}